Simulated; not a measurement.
{"formula": "PtCu3", "space_group": "Pm-3m", "property": "relaxed structure and ground state", "method": {"name": "r²SCAN+D4", "program": "dft", "in_general": "The crystal is relaxed with density functional theory in a plane-wave PAW code, using r²SCAN+D4, with spin. That is r²SCAN, a meta-GGA functional, with the D4 correction for dispersion forces. DFT starts from a learned potential's guess (PET-MAD or PET-OMat) where that lies near the starting structure, and from the starting structure too where the guess goes far. A few collinear magnetic orders are tried wherever a moment survives, and the relaxation keeps the starting symmetry unless such an order lowers it. All this is at 0 K, for perfectly ordered crystals, without zero-point energy, spin–orbit coupling or a Hubbard U. D4 adds an attraction between pairs of atoms, whose strength goes by their elements, their numbers of neighbours and their estimated charges, and a term for triples. For many elements the pairs' strength can change abruptly with the number of neighbours, which put steps of up to 40 meV per atom in the energies of their measured crystals as we scaled the cells. Such steps turned up with Be, Na, Mg, K, Ca, Cr, Mn, Fe, Co, Ni, Rb, Sr, Tc, Ru, Pd, In, Sn, Cs, Ba, Eu, Re, Os, Tl and Pb, though seldom with some of them. Smaller ones, of up to about 7 meV per atom, also turned up with some of the other elements, most often Mo and W."}, "values": {"volume_Å3_per_atom": 12.36, "density_g_per_cm3": 12.95, "formation_energy_eV_per_atom": -0.151, "band_gap_eV": 0.0, "magnetic_order": "none"}, "structure": {"cell": {"a": 3.671}, "sites": [["Pt", "1a", 0, 0, 0], ["Cu", "3c", 0, 0.5, 0.5]], "relaxed_in": "r²SCAN+D4", "starting_structure": "a calculated one from the Materials Project", "before_relaxation": {"space_group": "Pm-3m", "cell": {"a": 3.683}, "sites": [["Pt", "1a", 0, 0, 0], ["Cu", "3c", 0, 0.5, 0.5]]}}, "notes_on_the_results": {"notes": ["Relaxed PtCu₃: space group Pm-3m, 4 atoms in the primitive cell, 12.36 Å³ per atom, 12.95 g/cm³", "Neighbours: Pt has 12 Cu at 2.60 Å [cuboctahedron]. Cu has 4 Pt at 2.60 Å and 8 Cu at 2.60 Å [cuboctahedron]. The shortest Pt–Pt distance is 3.67 Å.", "Formation energy: −0.151 eV per atom, from fcc Pt (space group Fm-3m) and fcc Cu (space group Fm-3m).", "Magnetism: no moments. No lower state came from starting with parallel spins.", "Band gap (r²SCAN+D4): none, so it is a metal. The density of states at the Fermi level, averaged over about 0.1 eV, is 0.39 per eV per atom."]}, "run_times": {"this_calculation": ["r²SCAN+D4 single point, 4 runs (4 atoms): from 4 s (686 k-points, light settings) to 5 s (686 k-points, spin-polarised, light settings) on 4 vCPUs (AMD EPYC), summing to 18 s.", "r²SCAN+D4 relaxation, 2 runs (4 atoms, 5 steps): 5 s (686 k-points) and 11 s (4,394 k-points) on 4 vCPUs (AMD EPYC).", "r²SCAN+D4 single point with band energies (4 atoms, 864 k-points, bands at 176 k-points): 5 s on 4 vCPUs (AMD EPYC).", "Together these used 2.6 vCPU-minutes."]}}